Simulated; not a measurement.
{"formula": "Ti3NbC2P2", "space_group": "P3m1", "property": "relaxed structure and formation energy", "method": {"name": "r²SCAN", "program": "dft", "known_error": "On compounds other than oxides and halides in our tests, it missed measured formation enthalpies by 0.06 eV per atom and volumes by 1.6% on average. Its competing phases and elements may have used any of our builds. Put on one zero, their energies agreed within 0.13 meV per atom in nine of ten, but about one magnetic run in fifty ended in another state."}, "notes": ["A learned potential took the relaxation's first steps, and DFT finished it. No distortion of lower symmetry was looked for, except any that an order of spins or orbitals brings, so the crystal may be unstable against one.", "The hull is built from a list of measured and predicted phases of these elements, in the same method. Most of those were relaxed by a learned potential and then loosely by DFT, which in a few left the potential's cell as it was.", "In our tests the cohesive energies of 22 transition metals missed by 0.4 eV per atom on average, and a compound carries its elements' errors in proportion.", "The states at the Fermi level are averaged over about 0.1 eV.", "A label such as Ti1 counts that element's sites, in the structure's order.", "The formation energy is relative to ω-Ti (lower in r²SCAN than its usual form), bcc Nb, graphite and black P (measured enthalpies usually start from red P or else from white P, which lies higher).", "Our list of phases has no other structure of this formula, so none was compared."], "structure": {"cell": {"a": 3.216, "c": 11.463}, "sites": [["Ti", "1a", 0, 0, 0], ["Ti", "1a", 0, 0, 0.2928], ["Ti", "1b", "1/3", "2/3", 0.4943], ["Nb", "1b", "1/3", "2/3", 0.7943], ["C", "1c", "2/3", "1/3", 0.3936], ["C", "1c", "2/3", "1/3", 0.9024], ["P", "1a", 0, 0, 0.642], ["P", "1b", "1/3", "2/3", 0.1468]], "relaxed_in": "r²SCAN", "before_relaxation": {"source": "a calculated one from the Open Quantum Materials Database", "space_group": "P3m1", "cell": {"a": 3.212, "c": 11.519}, "sites": [["Ti", "1a", 0, 0, 0], ["Ti", "1a", 0, 0, 0.2932], ["Ti", "1b", "1/3", "2/3", 0.4934], ["Nb", "1b", "1/3", "2/3", 0.7942], ["C", "1c", "2/3", "1/3", 0.3933], ["C", "1c", "2/3", "1/3", 0.9023], ["P", "1a", 0, 0, 0.6408], ["P", "1b", "1/3", "2/3", 0.1471]]}}, "values": {"formation_energy_eV_per_atom": -1.089, "energy_above_hull_meV_per_atom": 8, "cohesive_energy_eV_per_atom": 6.4, "band_gap_eV": 0.0, "states_at_fermi_level_per_eV_per_atom": 0.4, "unenhanced_sommerfeld_coefficient_mJ_per_K2_per_mol_of_atoms": 0.93, "density_g_per_cm3": 5.21, "volume_Å3_per_atom": 12.84, "magnetic_order": "none", "dimensions_of_bonding": 3, "is_polar": true, "nearest_neighbours_Å": {"Ti–C": 2.17, "Nb–C": 2.23, "Ti–P": 2.5}, "neighbours": {"Ti1": "3 C at 2.17 Å, 3 P at 2.51 Å, 3 Nb at 3.00 Å and 7 Ti (6 at 3.22 and 1 at 3.36 Å) [TiC₃P₃ octahedron, angles 80 to 96°]", "Ti2": "3 C at 2.19 Å, 3 P at 2.50 Å and 10 Ti (3 at 2.96, 6 at 3.22 and 1 at 3.36 Å) [TiC₃P₃ octahedron, angles 80 to 95°]", "Ti3": "3 C at 2.19 Å, 3 P at 2.51 Å, 9 Ti (3 at 2.96 and 6 at 3.22 Å) and 1 Nb at 3.44 Å [TiC₃P₃ octahedron, angles 80 to 95°]", "Nb": "3 C at 2.23 Å, 3 P at 2.55 Å, 4 Ti (3 at 3.00 and 1 at 3.44 Å) and 6 Nb at 3.22 Å [NbC₃P₃ octahedron, angles 78 to 94°]", "C1": "6 Ti at 2.19 Å", "C2": "3 Ti at 2.17 Å and 3 Nb at 2.23 Å", "P1": "3 Ti at 2.51 Å and 3 Nb at 2.55 Å", "P2": "6 Ti (3 at 2.50 and 3 at 2.51 Å)"}, "lowest_mixture_of_other_formulas": [{"formula": "Ti5NbC6", "space_group": "C2/m", "share_of_atoms": 0.5, "formation_energy_eV_per_atom": -0.95, "structure_is_from": "Alexandria"}, {"formula": "TiP", "space_group": "P6_3/mmc", "share_of_atoms": 0.333, "formation_energy_eV_per_atom": -1.314, "structure_is_from": "the Materials Project"}, {"formula": "NbP", "space_group": "I4_1md", "share_of_atoms": 0.167, "formation_energy_eV_per_atom": -1.107, "structure_is_from": "the Materials Project"}], "energy_above_that_mixture_meV_per_atom": 8}, "notes_on_the_results": {"notes": ["Through its 3 C and 3 P, Ti1 shares a face with 1 Ti, edges with 6 Ti and 3 Nb, and corners with 6 Ti (Ti–P–Ti 136°) and 3 Nb. Through its 3 C and 3 P, Ti2 shares a face with 1 Ti, edges with 9 Ti, and corners with 9 Ti (Ti–C/P–Ti 136 to 180°). Through its 3 C and 3 P, Ti3 shares a face with 1 Nb, edges with 9 Ti, and corners with 3 Ti (Ti–C–Ti 180°) and 6 Nb. Through its 3 C and 3 P, Nb shares a face with 1 Ti, edges with 3 Ti and 6 Nb, and corners with 9 Ti.", "No lower state came from starting with parallel or opposed spins."]}, "run_times": {"relaxation_and_ground_state": ["The learned potential PET-MAD, first guess at the structure, which DFT may not use (8 atoms): 17 s on 4 vCPUs (Intel Xeon).", "r²SCAN single point, 9 runs (8 atoms): from 8 s (363 k-points, light settings) to 15 s (900 k-points) on 4 vCPUs (AMD EPYC), summing to 99 s.", "r²SCAN single point, 3 runs (16 atoms, spin-polarised, light settings): from 11 s (225 k-points) to 24 s (288 k-points) on 16 vCPUs (AMD EPYC), summing to 57 s.", "r²SCAN relaxation (8 atoms, 450 k-points, 5 steps): 12 s on 16 vCPUs (AMD EPYC).", "r²SCAN single point with band energies (8 atoms, 576 k-points, bands at 230 k-points): 8 s on 16 vCPUs (AMD EPYC).", "Together these used 28 vCPU-minutes."]}}